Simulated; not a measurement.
{"formula": "CsLi3Ca4Br12", "space_group": "Im-3", "property": "relaxed structure and formation energy", "method": {"name": "r²SCAN+rVV10", "program": "dft"}, "notes": ["A learned potential took the relaxation's first steps, and DFT finished it. No distortion of lower symmetry was looked for, except any that an order of spins or orbitals brings, so the crystal may be unstable against one.", "The hull is built from a list of measured and predicted phases of these elements, in the same method. Most of those were relaxed by a learned potential and then loosely by DFT, which in a few left the potential's cell as it was.", "The formation energy is relative to bcc Cs, bcc Li, fcc Ca and solid Br₂.", "Our list of phases has no other structure of this formula, so none was compared.", "The gap of a halide in r²SCAN+rVV10 is typically 25 to 35% too narrow, by our tests."], "values": {"formation_energy_eV_per_atom": -2.083, "energy_above_hull_meV_per_atom": 36, "cohesive_energy_eV_per_atom": 3.7, "band_gap_eV": 5.23, "gap_is_direct": false, "least_direct_gap_eV": 5.34, "density_g_per_cm3": 3.53, "volume_Å3_per_atom": 29.96, "magnetic_order": "none", "dimensions_of_bonding": 3, "is_polar": false, "nearest_neighbours_Å": {"Li–Br": 2.67, "Ca–Br": 2.87, "Cs–Br": 3.84}, "neighbours": {"Cs": "12 Br at 3.84 Å [CsBr₁₂ icosahedron]", "Li": "4 Br at 2.67 Å [LiBr₄ square, angles 87 to 93°]", "Ca": "6 Br at 2.87 Å [CaBr₆ octahedron]", "Br": "1 Li at 2.67 Å, 2 Ca at 2.87 Å and 1 Cs at 3.84 Å"}, "lowest_mixture_of_other_formulas": [{"formula": "CaBr2", "space_group": "R-3m", "share_of_atoms": 0.45, "formation_energy_eV_per_atom": -2.298, "structure_is_from": "Alexandria"}, {"formula": "LiBr", "space_group": "Fm-3m", "share_of_atoms": 0.3, "formation_energy_eV_per_atom": -1.736, "structure_is_from": "the Materials Project"}, {"formula": "CsCaBr3", "space_group": "I4/mcm", "share_of_atoms": 0.25, "formation_energy_eV_per_atom": -2.256, "structure_is_by_analogy": true}], "energy_above_that_mixture_meV_per_atom": 36}, "structure": {"cell": {"a": 10.622}, "sites": [["Cs", "2a", 0, 0, 0], ["Li", "6b", 0, 0.5, 0.5], ["Ca", "8c", 0.25, 0.25, 0.25], ["Br", "24g", 0, 0.173, 0.3173]], "relaxed_in": "r²SCAN+rVV10", "before_relaxation": {"source": "a calculated one from the Alexandria database", "space_group": "Im-3", "cell": {"a": 10.783}, "sites": [["Cs", "2a", 0, 0, 0], ["Li", "6b", 0, 0.5, 0.5], ["Ca", "8c", 0.25, 0.25, 0.25], ["Br", "24g", 0, 0.1723, 0.3178]]}}, "notes_on_the_results": {"notes": ["Through its 4 Br, Li shares corners with 8 Ca. Through its 6 Br, Ca shares corners with 6 Li and 6 Ca (Ca–Br–Ca 136°). That count leaves out Cs.", "The CaBr₂ in the mixture lies 7 meV per atom below a measured form, which is in space group Pnnm (COD 4031227).", "No moments survive from a start with parallel spins.", "The band gap is indirect, from H to Γ. The least direct gap lies at Γ."], "on_the_method": {"known_error": "On compounds with a large volume per atom in our tests, it missed measured formation enthalpies by 0.06 eV per atom and volumes by 1.7% on average. Its competing phases and elements may have used any of our builds. Put on one zero, their energies agreed within 0.13 meV per atom in nine of ten, but about one magnetic run in fifty ended in another state."}}, "run_times": {"relaxation_and_ground_state": ["The learned potential PET-MAD, first guess at the structure, which DFT may not use (20 atoms): 14 s on 4 vCPUs (AMD EPYC).", "r²SCAN+rVV10 single point, 2 runs (20 atoms): 32 s (3×3×3 k-mesh, spin-polarised) and 32 s (4×4×4 k-mesh) on 4 vCPUs (Intel Xeon).", "r²SCAN+rVV10 relaxation (20 atoms, 3×3×3 k-mesh, 5 steps): 9 s on 16 vCPUs (Intel Xeon).", "r²SCAN+rVV10 single point with band energies, 2 runs (20 atoms, 3×3×3 k-mesh): 11 s (bands at 25 k-points) and 12 s (bands at 14 k-points) on 16 vCPUs (Intel Xeon).", "Together these used 14 vCPU-minutes."]}}